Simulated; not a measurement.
{"series": "A free film of Hf0.5Zr0.5O2 with faces that come from the fluorite cube's {110}, 12 layers of cations thick, at its crystal's own lattice, bare", "what_changes": "the phase and its face", "about": "These values are gathered from the members' own records, and the series may have further members that aren't given here. A pair of members is compared in the methods that have both. The methods disagree on it if two put it in opposite orders, each by more than any stated margin, and it's otherwise too close to tell if one is within that margin. Signs are counted likewise. A percentage is null where the mean size is within the margin. Agreement between methods doesn't show that they're right.", "quantities": [{"quantity": "the mean surface energy of its two faces, in J/m²", "methods_and_checks": ["Single points, in VASP unless another code is named, on r²SCAN+rVV10 structures that the learned potential PET-MAD searched, at 0 K with static nuclei. One-shot HSE06 is HSE06's energy and levels on r²SCAN+rVV10's orbitals, without self-consistency. r²SCAN+rVV10's bare surface energies, as means over Wulff shapes, against 17 measured on oxides, nearly all by calorimetry on powders: 28% off on average (our mark is 25%), and 7 are too large in size; the changes between them are 79% off (mark 50%), and 37 of 49 go the right way. This missed our marks. The measurements disagree too: monoclinic ZrO2 has 3.45 J/m² by its heat of solution (Radha et al., 2009), and 1.93 by that of adsorbing water (Drazin and Castro, 2015). r²SCAN+rVV10's shifts of the outer atoms, against 18 from diffraction on TiO2, Al2O3, MgO and ZnO: 64% off on average (our mark is 40%), and 12 are too large in size; 16 of 18 have the right sign. This missed our marks. A search with twice the effort, from another seed, found a lower form, by over 0.02 J/m², in 0 of 40 bare films that keep their phase. The largest gain was 0.00 J/m², or 0% of their mean surface energy. The records give the forms so found, but a film with no such start may have missed as much."], "members": [{"member": "antipolar orthorhombic (Pbca), (011)", "note": "It was cut through a plane of cations, which left at least one face grooved or stepped, with its outer plane only partly filled. Its layers here are equal groups of cations in order of their heights as cut, and one may span two planes.", "r²SCAN+rVV10": 1.898, "r²SCAN": 1.621, "PBEsol": 1.519, "LDA": 1.778, "one-shot HSE06": 1.474}, {"member": "antipolar orthorhombic (Pbca), (201)", "r²SCAN+rVV10": 1.869, "r²SCAN": 1.622, "PBEsol": 1.52, "LDA": 1.763, "one-shot HSE06": 1.51}, {"member": "antipolar orthorhombic (Pbca), (210)", "r²SCAN+rVV10": 1.967, "r²SCAN": 1.719, "PBEsol": 1.584, "LDA": 1.781, "one-shot HSE06": 1.577}, {"member": "monoclinic (P2₁/c), (-101)", "r²SCAN+rVV10": 1.746, "r²SCAN": 1.524, "PBEsol": 1.416, "LDA": 1.628, "one-shot HSE06": 1.401}, {"member": "monoclinic (P2₁/c), (011)", "r²SCAN+rVV10": 1.889, "r²SCAN": 1.665, "PBEsol": 1.559, "LDA": 1.76, "one-shot HSE06": 1.545}, {"member": "monoclinic (P2₁/c), (101)", "r²SCAN+rVV10": 2.014, "r²SCAN": 1.771, "PBEsol": 1.677, "LDA": 1.915, "one-shot HSE06": 1.631}, {"member": "monoclinic (P2₁/c), (110)", "r²SCAN+rVV10": 1.808, "r²SCAN": 1.578, "PBEsol": 1.453, "LDA": 1.643, "one-shot HSE06": 1.445}, {"member": "non-polar orthorhombic (Pbcn), (011)", "r²SCAN+rVV10": 1.937, "r²SCAN": 1.727, "PBEsol": 1.577, "LDA": 1.763, "one-shot HSE06": 1.597}, {"member": "non-polar orthorhombic (Pbcn), (101)", "note": "A film that we count as having left this phase is 0.13 J/m² lower in r²SCAN+rVV10. Any faces with which it leaves its phase are passed over, so its faces needn't be those that it has at other thicknesses.", "r²SCAN+rVV10": 1.786, "r²SCAN": 1.594, "PBEsol": 1.44, "LDA": 1.614, "one-shot HSE06": 1.531}, {"member": "polar orthorhombic (Pca2₁), (011)", "note": "A film that we count as having left this phase is 0.46 J/m² lower in r²SCAN+rVV10. Its faces have over 11 μC/cm² of uncancelled charge. Any faces with which it leaves its phase are passed over, so its faces needn't be those that it has at other thicknesses."}, {"member": "polar orthorhombic (Pca2₁), (101)", "note": "A film that we count as having left this phase is 0.32 J/m² lower in r²SCAN+rVV10. Its faces have over 11 μC/cm² of uncancelled charge. Any faces with which it leaves its phase are passed over, so its faces needn't be those that it has at other thicknesses."}, {"member": "polar orthorhombic (Pca2₁), (110)", "r²SCAN+rVV10": 1.967, "r²SCAN": 1.725, "PBEsol": 1.594, "LDA": 1.787, "one-shot HSE06": 1.594}, {"member": "tetragonal (P4₂/nmc), (100)", "r²SCAN+rVV10": 1.668, "r²SCAN": 1.384, "PBEsol": 1.278, "LDA": 1.55, "one-shot HSE06": 1.236}, {"member": "tetragonal (P4₂/nmc), (112)", "note": "A film that we count as having left this phase is 0.25 J/m² lower in r²SCAN+rVV10. Any faces with which it leaves its phase are passed over, so its faces needn't be those that it has at other thicknesses.", "r²SCAN+rVV10": 1.937, "r²SCAN": 1.665, "PBEsol": 1.577, "LDA": 1.857, "one-shot HSE06": 1.525}], "agreement": {"margin": 0.02, "all methods": {"on_each_member's_sign": {"agree": 12, "disagree": 0}, "on_each_pair's_order": {"agree": 42, "disagree": 7, "too_close_to_tell": 17}}, "r²SCAN against r²SCAN+rVV10": {"on_each_member's_sign": {"agree": 12, "disagree": 0}, "on_each_pair's_order": {"agree": 57, "disagree": 0, "too_close_to_tell": 9}, "mean_difference": -0.241, "mean_absolute_difference_as_percent_of_the_mean_size": 12.9, "mean_absolute_difference_in_changes_between_members_as_percent_of_their_mean_size": 27.0}, "PBEsol against r²SCAN+rVV10": {"on_each_member's_sign": {"agree": 12, "disagree": 0}, "on_each_pair's_order": {"agree": 54, "disagree": 0, "too_close_to_tell": 12}, "mean_difference": -0.358, "mean_absolute_difference_as_percent_of_the_mean_size": 19.1, "mean_absolute_difference_in_changes_between_members_as_percent_of_their_mean_size": 20.3}, "LDA against r²SCAN+rVV10": {"on_each_member's_sign": {"agree": 12, "disagree": 0}, "on_each_pair's_order": {"agree": 50, "disagree": 2, "too_close_to_tell": 14}, "mean_difference": -0.137, "mean_absolute_difference_as_percent_of_the_mean_size": 7.3, "mean_absolute_difference_in_changes_between_members_as_percent_of_their_mean_size": 35.2}, "one-shot HSE06 against r²SCAN+rVV10": {"on_each_member's_sign": {"agree": 12, "disagree": 0}, "on_each_pair's_order": {"agree": 52, "disagree": 4, "too_close_to_tell": 10}, "mean_difference": -0.368, "mean_absolute_difference_as_percent_of_the_mean_size": 19.7, "mean_absolute_difference_in_changes_between_members_as_percent_of_their_mean_size": 44.0}}}, {"quantity": "the film's energy over the compound's usual crystal, in meV per cation", "methods_and_checks": ["Single points, in VASP unless another code is named, on r²SCAN+rVV10 structures that the learned potential PET-MAD searched, at 0 K with static nuclei. One-shot HSE06 is HSE06's energy and levels on r²SCAN+rVV10's orbitals, without self-consistency. r²SCAN+rVV10's bare surface energies, as means over Wulff shapes, against 17 measured on oxides, nearly all by calorimetry on powders: 28% off on average (our mark is 25%), and 7 are too large in size; the changes between them are 79% off (mark 50%), and 37 of 49 go the right way. This missed our marks. The measurements disagree too: monoclinic ZrO2 has 3.45 J/m² by its heat of solution (Radha et al., 2009), and 1.93 by that of adsorbing water (Drazin and Castro, 2015). r²SCAN+rVV10's shifts of the outer atoms, against 18 from diffraction on TiO2, Al2O3, MgO and ZnO: 64% off on average (our mark is 40%), and 12 are too large in size; 16 of 18 have the right sign. This missed our marks. A search with twice the effort, from another seed, found a lower form, by over 0.02 J/m², in 0 of 40 bare films that keep their phase. The largest gain was 0.00 J/m², or 0% of their mean surface energy. The records give the forms so found, but a film with no such start may have missed as much."], "members": [{"member": "antipolar orthorhombic (Pbca), (011)", "note": "It was cut through a plane of cations, which left at least one face grooved or stepped, with its outer plane only partly filled. Its layers here are equal groups of cations in order of their heights as cut, and one may span two planes.", "r²SCAN+rVV10": 382.0, "r²SCAN": 348.7, "PBEsol": 329.4, "LDA": 364.5, "one-shot HSE06": 334.7}, {"member": "antipolar orthorhombic (Pbca), (201)", "r²SCAN+rVV10": 384.4, "r²SCAN": 355.7, "PBEsol": 335.8, "LDA": 369.1, "one-shot HSE06": 347.9}, {"member": "antipolar orthorhombic (Pbca), (210)", "r²SCAN+rVV10": 397.5, "r²SCAN": 369.4, "PBEsol": 343.5, "LDA": 367.2, "one-shot HSE06": 356.2}, {"member": "monoclinic (P2₁/c), (-101)", "r²SCAN+rVV10": 318.1, "r²SCAN": 277.7, "PBEsol": 258.1, "LDA": 296.6, "one-shot HSE06": 255.3}, {"member": "monoclinic (P2₁/c), (011)", "r²SCAN+rVV10": 369.4, "r²SCAN": 325.5, "PBEsol": 304.8, "LDA": 344.1, "one-shot HSE06": 302.1}, {"member": "monoclinic (P2₁/c), (101)", "r²SCAN+rVV10": 431.2, "r²SCAN": 379.2, "PBEsol": 359.0, "LDA": 410.0, "one-shot HSE06": 349.3}, {"member": "monoclinic (P2₁/c), (110)", "r²SCAN+rVV10": 359.6, "r²SCAN": 313.9, "PBEsol": 288.8, "LDA": 326.6, "one-shot HSE06": 287.3}, {"member": "non-polar orthorhombic (Pbcn), (011)", "r²SCAN+rVV10": 516.7, "r²SCAN": 450.5, "PBEsol": 459.4, "LDA": 544.7, "one-shot HSE06": 399.3}, {"member": "non-polar orthorhombic (Pbcn), (101)", "note": "A film that we count as having left this phase is 0.13 J/m² lower in r²SCAN+rVV10. Any faces with which it leaves its phase are passed over, so its faces needn't be those that it has at other thicknesses.", "r²SCAN+rVV10": 512.1, "r²SCAN": 446.6, "PBEsol": 452.7, "LDA": 537.8, "one-shot HSE06": 408.1}, {"member": "polar orthorhombic (Pca2₁), (011)", "note": "A film that we count as having left this phase is 0.46 J/m² lower in r²SCAN+rVV10. Its faces have over 11 μC/cm² of uncancelled charge. Any faces with which it leaves its phase are passed over, so its faces needn't be those that it has at other thicknesses.", "r²SCAN+rVV10": 481.7, "r²SCAN": 445.8, "PBEsol": 424.5, "LDA": 461.0, "one-shot HSE06": 427.2}, {"member": "polar orthorhombic (Pca2₁), (101)", "note": "A film that we count as having left this phase is 0.32 J/m² lower in r²SCAN+rVV10. Its faces have over 11 μC/cm² of uncancelled charge. Any faces with which it leaves its phase are passed over, so its faces needn't be those that it has at other thicknesses.", "r²SCAN+rVV10": 484.0, "r²SCAN": 448.8, "PBEsol": 427.7, "LDA": 460.4, "one-shot HSE06": 430.0}, {"member": "polar orthorhombic (Pca2₁), (110)", "r²SCAN+rVV10": 415.9, "r²SCAN": 385.7, "PBEsol": 361.0, "LDA": 386.0, "one-shot HSE06": 371.9}, {"member": "tetragonal (P4₂/nmc), (100)", "r²SCAN+rVV10": 416.4, "r²SCAN": 380.7, "PBEsol": 353.1, "LDA": 383.6, "one-shot HSE06": 364.1}, {"member": "tetragonal (P4₂/nmc), (112)", "note": "A film that we count as having left this phase is 0.25 J/m² lower in r²SCAN+rVV10. Any faces with which it leaves its phase are passed over, so its faces needn't be those that it has at other thicknesses.", "r²SCAN+rVV10": 464.2, "r²SCAN": 431.6, "PBEsol": 407.3, "LDA": 438.7, "one-shot HSE06": 416.8}], "agreement": {"margin": 3.0, "all methods": {"on_each_member's_sign": {"agree": 14, "disagree": 0}, "on_each_pair's_order": {"agree": 75, "disagree": 10, "too_close_to_tell": 6}}, "r²SCAN against r²SCAN+rVV10": {"on_each_member's_sign": {"agree": 14, "disagree": 0}, "on_each_pair's_order": {"agree": 83, "disagree": 1, "too_close_to_tell": 7}, "mean_difference": -41.0, "mean_absolute_difference_as_percent_of_the_mean_size": 9.7, "mean_absolute_difference_in_changes_between_members_as_percent_of_their_mean_size": 19.4}, "PBEsol against r²SCAN+rVV10": {"on_each_member's_sign": {"agree": 14, "disagree": 0}, "on_each_pair's_order": {"agree": 87, "disagree": 0, "too_close_to_tell": 4}, "mean_difference": -59.1, "mean_absolute_difference_as_percent_of_the_mean_size": 14.0, "mean_absolute_difference_in_changes_between_members_as_percent_of_their_mean_size": 10.6}, "LDA against r²SCAN+rVV10": {"on_each_member's_sign": {"agree": 14, "disagree": 0}, "on_each_pair's_order": {"agree": 86, "disagree": 0, "too_close_to_tell": 5}, "mean_difference": -17.3, "mean_absolute_difference_as_percent_of_the_mean_size": 5.9, "mean_absolute_difference_in_changes_between_members_as_percent_of_their_mean_size": 26.1}, "one-shot HSE06 against r²SCAN+rVV10": {"on_each_member's_sign": {"agree": 14, "disagree": 0}, "on_each_pair's_order": {"agree": 77, "disagree": 10, "too_close_to_tell": 4}, "mean_difference": -63.1, "mean_absolute_difference_as_percent_of_the_mean_size": 14.9, "mean_absolute_difference_in_changes_between_members_as_percent_of_their_mean_size": 36.8}}}, {"quantity": "the film's gap, in eV", "methods_and_checks": ["Single points, in VASP unless another code is named, on r²SCAN+rVV10 structures that the learned potential PET-MAD searched, at 0 K with static nuclei. One-shot HSE06 is HSE06's energy and levels on r²SCAN+rVV10's orbitals, without self-consistency. The crystals' ionisation energies in HSE06, one-shot or self-consistent, against 9 from photoemission on oxides and GaN: 7% off on average (our mark is 10%), and 3 are too large in size; the changes between them are 71% off (mark 50%), and 24 of 27 go the right way. This missed our marks. A search with twice the effort, from another seed, found a lower form, by over 0.02 J/m², in 0 of 40 bare films that keep their phase. The largest gain was 0.00 J/m², or 0% of their mean surface energy. The records give the forms so found, but a film with no such start may have missed as much. One-shot gaps are wider than self-consistent ones by 10% in TiO2, 32% in CeO2, and within 5% of them in our other compounds that had both."], "members": [{"member": "antipolar orthorhombic (Pbca), (011)", "note": "It was cut through a plane of cations, which left at least one face grooved or stepped, with its outer plane only partly filled. Its layers here are equal groups of cations in order of their heights as cut, and one may span two planes.", "r²SCAN+rVV10": 3.93, "one-shot HSE06": 5.15}, {"member": "antipolar orthorhombic (Pbca), (201)", "r²SCAN+rVV10": 4.16, "one-shot HSE06": 5.3}, {"member": "antipolar orthorhombic (Pbca), (210)", "r²SCAN+rVV10": 3.89, "one-shot HSE06": 5.11}, {"member": "monoclinic (P2₁/c), (-101)", "r²SCAN+rVV10": 4.34, "one-shot HSE06": 5.54}, {"member": "monoclinic (P2₁/c), (011)", "r²SCAN+rVV10": 4.2, "one-shot HSE06": 5.39}, {"member": "monoclinic (P2₁/c), (101)", "r²SCAN+rVV10": 4.38, "one-shot HSE06": 5.57}, {"member": "monoclinic (P2₁/c), (110)", "r²SCAN+rVV10": 4.06, "one-shot HSE06": 5.16}, {"member": "non-polar orthorhombic (Pbcn), (011)", "r²SCAN+rVV10": 4.33, "one-shot HSE06": 5.56}, {"member": "non-polar orthorhombic (Pbcn), (101)", "note": "A film that we count as having left this phase is 0.13 J/m² lower in r²SCAN+rVV10. Any faces with which it leaves its phase are passed over, so its faces needn't be those that it has at other thicknesses.", "r²SCAN+rVV10": 4.37, "one-shot HSE06": 5.56}, {"member": "polar orthorhombic (Pca2₁), (011)", "note": "A film that we count as having left this phase is 0.46 J/m² lower in r²SCAN+rVV10. Its faces have over 11 μC/cm² of uncancelled charge. Any faces with which it leaves its phase are passed over, so its faces needn't be those that it has at other thicknesses.", "r²SCAN+rVV10": 1.59, "one-shot HSE06": 2.77}, {"member": "polar orthorhombic (Pca2₁), (101)", "note": "A film that we count as having left this phase is 0.32 J/m² lower in r²SCAN+rVV10. Its faces have over 11 μC/cm² of uncancelled charge. Any faces with which it leaves its phase are passed over, so its faces needn't be those that it has at other thicknesses.", "r²SCAN+rVV10": 1.53, "one-shot HSE06": 2.68}, {"member": "polar orthorhombic (Pca2₁), (110)", "r²SCAN+rVV10": 4.01, "one-shot HSE06": 5.21}, {"member": "tetragonal (P4₂/nmc), (100)", "r²SCAN+rVV10": 3.98, "one-shot HSE06": 5.17}, {"member": "tetragonal (P4₂/nmc), (112)", "note": "A film that we count as having left this phase is 0.25 J/m² lower in r²SCAN+rVV10. Any faces with which it leaves its phase are passed over, so its faces needn't be those that it has at other thicknesses.", "r²SCAN+rVV10": 4.1, "one-shot HSE06": 5.31}], "agreement": {"margin": 0.05, "one-shot HSE06 against r²SCAN+rVV10": {"on_each_member's_sign": {"agree": 14, "disagree": 0}, "on_each_pair's_order": {"agree": 75, "disagree": 0, "too_close_to_tell": 16}, "mean_difference": 1.19, "mean_absolute_difference_as_percent_of_the_mean_size": 31.4, "mean_absolute_difference_in_changes_between_members_as_percent_of_their_mean_size": 4.6}}}, {"quantity": "the crystal's ionisation energy through the film's faces, as their mean, in eV", "methods_and_checks": ["Single points, in VASP unless another code is named, on r²SCAN+rVV10 structures that the learned potential PET-MAD searched, at 0 K with static nuclei. One-shot HSE06 is HSE06's energy and levels on r²SCAN+rVV10's orbitals, without self-consistency. The crystals' ionisation energies in HSE06, one-shot or self-consistent, against 9 from photoemission on oxides and GaN: 7% off on average (our mark is 10%), and 3 are too large in size; the changes between them are 71% off (mark 50%), and 24 of 27 go the right way. This missed our marks. A search with twice the effort, from another seed, found a lower form, by over 0.02 J/m², in 0 of 40 bare films that keep their phase. The largest gain was 0.00 J/m², or 0% of their mean surface energy. The records give the forms so found, but a film with no such start may have missed as much. One-shot gaps are wider than self-consistent ones by 10% in TiO2, 32% in CeO2, and within 5% of them in our other compounds that had both."], "members": [{"member": "antipolar orthorhombic (Pbca), (011)", "note": "It was cut through a plane of cations, which left at least one face grooved or stepped, with its outer plane only partly filled. Its layers here are equal groups of cations in order of their heights as cut, and one may span two planes.", "r²SCAN+rVV10": 7.16, "one-shot HSE06": 7.91}, {"member": "antipolar orthorhombic (Pbca), (201)", "r²SCAN+rVV10": 6.33, "one-shot HSE06": 7.08}, {"member": "antipolar orthorhombic (Pbca), (210)", "r²SCAN+rVV10": 6.33, "one-shot HSE06": 7.08}, {"member": "monoclinic (P2₁/c), (-101)", "r²SCAN+rVV10": 6.88, "one-shot HSE06": 7.61}, {"member": "monoclinic (P2₁/c), (011)", "r²SCAN+rVV10": 6.32, "one-shot HSE06": 7.05}, {"member": "monoclinic (P2₁/c), (101)", "r²SCAN+rVV10": 6.19, "one-shot HSE06": 6.93}, {"member": "monoclinic (P2₁/c), (110)", "r²SCAN+rVV10": 6.16, "one-shot HSE06": 6.9}, {"member": "non-polar orthorhombic (Pbcn), (011)", "r²SCAN+rVV10": 7.85, "one-shot HSE06": 8.61}, {"member": "non-polar orthorhombic (Pbcn), (101)", "note": "A film that we count as having left this phase is 0.13 J/m² lower in r²SCAN+rVV10. Any faces with which it leaves its phase are passed over, so its faces needn't be those that it has at other thicknesses.", "r²SCAN+rVV10": 7.29, "one-shot HSE06": 8.04}, {"member": "polar orthorhombic (Pca2₁), (011)", "note": "A film that we count as having left this phase is 0.46 J/m² lower in r²SCAN+rVV10. Its faces have over 11 μC/cm² of uncancelled charge. Any faces with which it leaves its phase are passed over, so its faces needn't be those that it has at other thicknesses."}, {"member": "polar orthorhombic (Pca2₁), (101)", "note": "A film that we count as having left this phase is 0.32 J/m² lower in r²SCAN+rVV10. Its faces have over 11 μC/cm² of uncancelled charge. Any faces with which it leaves its phase are passed over, so its faces needn't be those that it has at other thicknesses."}, {"member": "polar orthorhombic (Pca2₁), (110)", "r²SCAN+rVV10": 6.16, "one-shot HSE06": 6.91}, {"member": "tetragonal (P4₂/nmc), (100)", "r²SCAN+rVV10": 6.24, "one-shot HSE06": 6.94}, {"member": "tetragonal (P4₂/nmc), (112)", "note": "A film that we count as having left this phase is 0.25 J/m² lower in r²SCAN+rVV10. Any faces with which it leaves its phase are passed over, so its faces needn't be those that it has at other thicknesses.", "r²SCAN+rVV10": 7.26, "one-shot HSE06": 7.96}], "agreement": {"margin": 0.05, "one-shot HSE06 against r²SCAN+rVV10": {"on_each_member's_sign": {"agree": 12, "disagree": 0}, "on_each_pair's_order": {"agree": 55, "disagree": 0, "too_close_to_tell": 11}, "mean_difference": 0.737, "mean_absolute_difference_as_percent_of_the_mean_size": 11.0, "mean_absolute_difference_in_changes_between_members_as_percent_of_their_mean_size": 3.3}}}, {"quantity": "the mean surface stress, in N/m", "methods_and_checks": ["Single points, in VASP unless another code is named, on r²SCAN+rVV10 structures that the learned potential PET-MAD searched, at 0 K with static nuclei. One-shot HSE06 is HSE06's energy and levels on r²SCAN+rVV10's orbitals, without self-consistency. It hasn't been checked against measurements. A search with twice the effort, from another seed, found a lower form, by over 0.02 J/m², in 0 of 40 bare films that keep their phase. The largest gain was 0.00 J/m², or 0% of their mean surface energy. The records give the forms so found, but a film with no such start may have missed as much."], "members": [{"member": "antipolar orthorhombic (Pbca), (011)", "note": "It was cut through a plane of cations, which left at least one face grooved or stepped, with its outer plane only partly filled. Its layers here are equal groups of cations in order of their heights as cut, and one may span two planes.", "r²SCAN+rVV10": 1.61}, {"member": "antipolar orthorhombic (Pbca), (201)", "r²SCAN+rVV10": 3.14}, {"member": "antipolar orthorhombic (Pbca), (210)", "r²SCAN+rVV10": -0.99}, {"member": "monoclinic (P2₁/c), (-101)", "r²SCAN+rVV10": 1.27}, {"member": "monoclinic (P2₁/c), (011)", "r²SCAN+rVV10": 0.3}, {"member": "monoclinic (P2₁/c), (101)", "r²SCAN+rVV10": 0.2}, {"member": "monoclinic (P2₁/c), (110)", "r²SCAN+rVV10": -0.45}, {"member": "non-polar orthorhombic (Pbcn), (011)", "r²SCAN+rVV10": -1.61}, {"member": "non-polar orthorhombic (Pbcn), (101)", "note": "A film that we count as having left this phase is 0.13 J/m² lower in r²SCAN+rVV10. Any faces with which it leaves its phase are passed over, so its faces needn't be those that it has at other thicknesses.", "r²SCAN+rVV10": 3.48}, {"member": "polar orthorhombic (Pca2₁), (011)", "note": "A film that we count as having left this phase is 0.46 J/m² lower in r²SCAN+rVV10. Its faces have over 11 μC/cm² of uncancelled charge. Any faces with which it leaves its phase are passed over, so its faces needn't be those that it has at other thicknesses."}, {"member": "polar orthorhombic (Pca2₁), (101)", "note": "A film that we count as having left this phase is 0.32 J/m² lower in r²SCAN+rVV10. Its faces have over 11 μC/cm² of uncancelled charge. Any faces with which it leaves its phase are passed over, so its faces needn't be those that it has at other thicknesses."}, {"member": "polar orthorhombic (Pca2₁), (110)", "r²SCAN+rVV10": -0.9}, {"member": "tetragonal (P4₂/nmc), (100)", "r²SCAN+rVV10": 1.72}, {"member": "tetragonal (P4₂/nmc), (112)", "note": "A film that we count as having left this phase is 0.25 J/m² lower in r²SCAN+rVV10. Any faces with which it leaves its phase are passed over, so its faces needn't be those that it has at other thicknesses.", "r²SCAN+rVV10": 0.93}]}, {"quantity": "the vacuum's level beside the polarisation's negative face, over that beside its positive one, in eV", "methods_and_checks": ["Single points, in VASP unless another code is named, on r²SCAN+rVV10 structures that the learned potential PET-MAD searched, at 0 K with static nuclei. One-shot HSE06 is HSE06's energy and levels on r²SCAN+rVV10's orbitals, without self-consistency. It hasn't been checked against measurements. A search with twice the effort, from another seed, found a lower form, by over 0.02 J/m², in 0 of 40 bare films that keep their phase. The largest gain was 0.00 J/m², or 0% of their mean surface energy. The records give the forms so found, but a film with no such start may have missed as much."], "members": [{"member": "polar orthorhombic (Pca2₁), (011)", "note": "A film that we count as having left this phase is 0.46 J/m² lower in r²SCAN+rVV10. Its faces have over 11 μC/cm² of uncancelled charge. Any faces with which it leaves its phase are passed over, so its faces needn't be those that it has at other thicknesses.", "r²SCAN+rVV10": 2.99, "r²SCAN": 2.99, "PBEsol": 2.69, "LDA": 2.7}, {"member": "polar orthorhombic (Pca2₁), (101)", "note": "A film that we count as having left this phase is 0.32 J/m² lower in r²SCAN+rVV10. Its faces have over 11 μC/cm² of uncancelled charge. Any faces with which it leaves its phase are passed over, so its faces needn't be those that it has at other thicknesses.", "r²SCAN+rVV10": 3.36, "r²SCAN": 3.37, "PBEsol": 3.07, "LDA": 3.08}], "agreement": {"margin": 0.05, "all methods": {"on_each_member's_sign": {"agree": 2, "disagree": 0}, "on_each_pair's_order": {"agree": 1, "disagree": 0}}, "r²SCAN against r²SCAN+rVV10": {"on_each_member's_sign": {"agree": 2, "disagree": 0}, "on_each_pair's_order": {"agree": 1, "disagree": 0}, "mean_difference": 0.005, "mean_absolute_difference_as_percent_of_the_mean_size": 0.2, "mean_absolute_difference_in_changes_between_members_as_percent_of_their_mean_size": 2.7}, "PBEsol against r²SCAN+rVV10": {"on_each_member's_sign": {"agree": 2, "disagree": 0}, "on_each_pair's_order": {"agree": 1, "disagree": 0}, "mean_difference": -0.295, "mean_absolute_difference_as_percent_of_the_mean_size": 9.3, "mean_absolute_difference_in_changes_between_members_as_percent_of_their_mean_size": 2.7}, "LDA against r²SCAN+rVV10": {"on_each_member's_sign": {"agree": 2, "disagree": 0}, "on_each_pair's_order": {"agree": 1, "disagree": 0}, "mean_difference": -0.285, "mean_absolute_difference_as_percent_of_the_mean_size": 9.0, "mean_absolute_difference_in_changes_between_members_as_percent_of_their_mean_size": 2.7}}}, {"quantity": "the polar shift in the film's middle, as a percentage of the crystal's", "methods_and_checks": ["Single points, in VASP unless another code is named, on r²SCAN+rVV10 structures that the learned potential PET-MAD searched, at 0 K with static nuclei. One-shot HSE06 is HSE06's energy and levels on r²SCAN+rVV10's orbitals, without self-consistency. It hasn't been checked against measurements. A search with twice the effort, from another seed, found a lower form, by over 0.02 J/m², in 0 of 40 bare films that keep their phase. The largest gain was 0.00 J/m², or 0% of their mean surface energy. The records give the forms so found, but a film with no such start may have missed as much."], "members": [{"member": "polar orthorhombic (Pca2₁), (011)", "note": "A film that we count as having left this phase is 0.46 J/m² lower in r²SCAN+rVV10. Its faces have over 11 μC/cm² of uncancelled charge. Any faces with which it leaves its phase are passed over, so its faces needn't be those that it has at other thicknesses.", "r²SCAN+rVV10": 63.0}, {"member": "polar orthorhombic (Pca2₁), (101)", "note": "A film that we count as having left this phase is 0.32 J/m² lower in r²SCAN+rVV10. Its faces have over 11 μC/cm² of uncancelled charge. Any faces with which it leaves its phase are passed over, so its faces needn't be those that it has at other thicknesses.", "r²SCAN+rVV10": 58.0}, {"member": "polar orthorhombic (Pca2₁), (110)", "r²SCAN+rVV10": 100.0}]}]}